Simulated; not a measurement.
{"formula": "V2RuRh", "space_group": "Amm2", "property": "orbital make-up of the electronic states", "method": {"name": "r²SCAN, with Löwdin's projections of the states", "program": "our DFT code", "known_error": "In our tests on 61 crystals, our DFT code and VASP agreed within 0.05 eV on a centre and 1 point on a share nine times in ten, but another choice of orbitals often changes a share by 10 to 60% of itself, and typically moves a centre by 0.1 eV, or by 0.3 for an early metal's d and 0.7 for a metal's p."}, "notes": ["Our DFT code projects the states on free atoms' orbitals, made orthogonal by Löwdin's method, and our own script averages over energy, so counts and shares are approximate.", "A shell's centre is the mean energy of the middle 80% of its filled states, over all its element's atoms, and its marks are the means around their 10% and 90% points. Its count includes its share of the bonds, so a formally empty shell has one too.", "Energies are from the Fermi level, and states are counted down to −12 eV, or −17 for V 3d. A shell may have gaps between its marks, so its centre is a mean and needn't be a level. Weight in a distant band can pull a mark far out, and the centre too.", "Densities of states are of both spins, and are converged to about 5%, except beside narrow peaks and in dips. Those at the Fermi level are averaged over about 0.1 eV, so beside a steep edge they take in its tail.", "The rest of the states lies in shells that aren't named, such as most elements' outer s, or in no orbital, as between the atoms. Most metals' empty p shells aren't projected on, so their neighbours' counts and shares take in part of that weight.", "The remaining notes are on the crystal's structure and ground state.", "r²SCAN can give a metal moments that are too large, or that the real one lacks, and can choose the wrong order."], "structure": {"cell": {"a": 4.078, "b": 6.711, "c": 7.872}, "sites": [["V", "2a", 0, 0, 0], ["V", "2a", 0, 0, 0.4404], ["V", "2b", 0.5, 0, 0.1951], ["V", "2b", 0.5, 0, 0.758], ["Ru", "4d", 0, 0.2228, 0.7236], ["Rh", "4e", 0.5, 0.2176, 0.4756]], "relaxed_in": "r²SCAN", "starting_structure": "a calculated one from the Open Quantum Materials Database"}, "values": {"filled_shells": {"V 3d": {"electrons_per_atom": 3.8, "centre_eV": -2.15, "lower_mark_eV": -4.6, "upper_mark_eV": -0.3}, "Ru 4d": {"electrons_per_atom": 7.3, "centre_eV": -2.88, "lower_mark_eV": -4.8, "upper_mark_eV": -0.9}, "Rh 4d": {"electrons_per_atom": 8.2, "centre_eV": -3.43, "lower_mark_eV": -5.0, "upper_mark_eV": -1.3}}, "states_at_the_fermi_level_per_eV_per_atom": 0.61, "mean_states_per_eV_per_atom_in_ranges_from_the_fermi_level": {"−1.5 to 0 eV": 1.0, "−0.3 to 0 eV": 0.95, "0 to 0.3 eV": 0.5, "0 to 1.5 eV": 1.2}, "shares_at_the_fermi_level_percent": {"V 3d": 61, "Ru 4d": 16, "Rh 4d": 10, "the rest": 14}, "states_at_the_fermi_level_per_eV_per_atom_of_its_element": {"V 3d": 0.74, "Ru 4d": 0.38, "Rh 4d": 0.24}}, "ground_state": {"method": "r²SCAN", "program": "our DFT code", "energy_above_hull_meV_per_atom": 22, "magnetic_order": "ferrimagnetic"}, "notes_on_the_results": {"notes": ["Within 1.5 eV of the Fermi level the density of states, per eV and atom and averaged over about 0.1 eV, is highest (1.93) at +0.95 eV. Within 1.5 eV of the Fermi level it is lowest (0.36) at +0.35 eV."]}, "run_times": {"this_property": ["Our DFT code, r²SCAN single point with density of states (8 atoms, 441 k-points, 2,704-point k-mesh for the density of states, spin-polarised): 94 s on 16 vCPUs (AMD EPYC)."]}}